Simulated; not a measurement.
{"material": "amorphous As₃₅Sb₁₂Te₅₃", "nominal_atomic_percent": {"As": 35.0, "Sb": 12.0, "Te": 53.0}, "how_its_cells_were_made": "A learned potential (a NEP) cooled 6 melts of about 100 atoms (starting temperature 1200 K) at 0.7 K/ps, under 0.3 GPa, and another, PET-MAD, annealed them. VASP, in r²SCAN+rVV10 without spin, then relaxed each glass's atoms and volume at 0 K. The melts were cooled under a load, which was chosen to bring six trial glasses near their measured densities. So fast a quench leaves more disorder than a real glass has, and the composition may really crystallise or unmix.", "cell": "Number 4 of 6. One cell's values scatter about the glass's.", "atoms_in_the_cell": {"As": 36, "Sb": 12, "Te": 54}, "structure": {"method": "A learned potential's quench, last relaxed in r²SCAN+rVV10 by our DFT code.", "cubic_cell_side_angstrom": 14.885, "positions_angstrom": {"As": [[12.06, 5.26, 14.6], [7.6, 14.45, 13.94], [5.13, 14.84, 14.21], [10.95, 4.4, 5.91], [2.45, 12.63, 0.6], [0.17, 5.96, 7.24], [4.15, 11.37, 7.47], [2.2, 14.16, 2.53], [1.68, 12.51, 9.8], [14.16, 3.7, 7.83], [10.12, 14.06, 7.25], [1.1, 10.19, 13.12], [4.9, 12.9, 0.84], [2.82, 2.51, 11.48], [13.33, 12.7, 7.36], [5.6, 11.25, 14.02], [3.21, 12.72, 4.29], [9.42, 2.65, 6.8], [4.73, 13.91, 11.91], [10.09, 0.81, 5.31], [8.09, 9.66, 8.54], [5.91, 4.82, 10.99], [2.2, 13.83, 6.27], [1.04, 4.76, 3.96], [11.49, 5.43, 8.2], [13.16, 3.33, 5.53], [3.39, 4.88, 10.85], [8.62, 7.84, 10.27], [12.6, 0.91, 5.46], [8.56, 7.5, 14.04], [0.78, 10.37, 10.67], [11.04, 1.84, 12.34], [10.18, 9.56, 7.16], [9.7, 11.29, 5.44], [7.96, 11.99, 14.21], [8.29, 14.69, 11.01]], "Sb": [[1.64, 2.33, 7.87], [8.18, 3.56, 14.4], [0.94, 7.4, 1.05], [11.35, 2.64, 0.17], [13.72, 11.46, 1.21], [13.64, 9.06, 9.13], [11.06, 6.1, 2.08], [2.93, 8.8, 9.93], [8.96, 9.68, 3.39], [3.43, 3.38, 4.06], [11.27, 10.23, 12.53], [10.94, 14.22, 11.12]], "Te": [[13.87, 1.64, 13.8], [3.49, 4.49, 7.15], [10.04, 5.56, 12.89], [2.63, 5.86, 13.21], [6.75, 8.24, 6.76], [6.19, 14.23, 5.17], [12.73, 7.31, 6.71], [14.26, 8.04, 3.3], [5.92, 3.36, 7.75], [14.4, 14.0, 9.46], [6.46, 2.27, 1.66], [10.69, 3.44, 2.99], [12.19, 3.51, 10.69], [0.34, 10.93, 7.17], [0.22, 4.56, 1.46], [14.6, 13.49, 3.2], [8.28, 6.08, 1.38], [11.49, 0.83, 8.76], [6.47, 11.49, 6.08], [14.44, 3.91, 12.34], [3.35, 8.65, 13.06], [8.95, 5.79, 8.65], [3.2, 8.96, 7.0], [11.54, 11.29, 8.85], [8.59, 2.44, 11.4], [4.29, 4.14, 1.35], [8.61, 11.13, 11.79], [10.94, 14.04, 14.71], [6.16, 10.15, 3.19], [4.91, 10.93, 9.94], [4.98, 5.79, 3.82], [12.13, 10.71, 4.59], [10.53, 8.99, 0.07], [4.44, 0.04, 7.18], [5.91, 7.31, 10.25], [14.23, 8.34, 13.61], [11.23, 12.31, 2.21], [2.12, 13.81, 12.11], [6.1, 9.07, 0.59], [13.54, 12.94, 13.79], [1.39, 10.76, 4.18], [8.42, 14.74, 1.52], [6.04, 5.23, 13.58], [7.78, 14.51, 8.43], [11.59, 7.93, 10.89], [0.44, 6.6, 9.77], [8.85, 7.43, 5.13], [2.65, 10.23, 1.72], [5.11, 1.42, 10.83], [7.35, 3.39, 5.3], [13.16, 1.05, 2.87], [2.27, 7.08, 3.93], [2.57, 2.71, 14.1], [1.13, 1.23, 5.34]]}}, "density": {"method": "The volume that VASP's r²SCAN+rVV10 gave after the learned potential's quench.", "known_error": "It was about 4% under the measured density in 32 chalcogenide glasses and films.", "g_per_cm3": 5.56}, "thermal_conductivity": {"method": "Calculated by the harmonic theory of Allen and Feldman, in r²SCAN+rVV10 without spin, by our plane-wave PAW DFT code. That relaxed the cell's atoms again at its volume, to 0.003 eV/Å, and found its force constants by perturbation theory, at 300 eV and Γ. They were interpolated to 4×4×4 wavevectors. The long-ranged forces of the Born charges are left out in this cell, and the levels there are smeared by 0.05 eV. A mode's diffusivity sums its couplings to the others by the heat flux, and we gave that sum's delta function a Gaussian's standard deviation of 0.3 meV, which is four spacings of the lower half of the modes. The modes have Bose–Einstein statistics, and the structure is frozen at every temperature. Anharmonicity, the long free paths of sound waves, any electrons' heat and a film's interfaces are left out.", "known_error": "It usually reads low, and it failed its check on changes. For about 35 chalcogenide glasses and films at room temperature, it gave a median of about 0.75 of the measured value, and 0.6 to 1.15 for eight in ten. Most bulk selenides read about 0.7, as did Ge₂Sb₂Te₅, the best-measured film, while one laboratory's films and two Te-rich glasses mostly read high. It followed the changes among bulk Ge–Ga–Se glasses, but among like tellurides it did worse than assuming none. Other temperatures are unchecked, and many such glasses soften or crystallise below 600 K.", "cautions": ["Some of these results are doubtful; see the notes after them."], "at_300_k_w_per_m_k": 0.145, "along_x_y_and_z_at_300_k_w_per_m_k": [0.154, 0.131, 0.149], "by_temperature_w_per_m_k": {"100 K": 0.136, "150 K": 0.141, "200 K": 0.143, "250 K": 0.144, "300 K": 0.145, "400 K": 0.145, "500 K": 0.145, "600 K": 0.145}, "notes_on_the_results": {"cautions": ["In this cell, some interpolated modes away from Γ are imaginary, and are left out.", "Its response to a field was very uneven, or off by over 10% by the program's estimate, so it was run again without the field."]}}, "run_times": ["r²SCAN+rVV10 relaxation, perturbation theory with a field and Allen–Feldman sums in our DFT code (102 atoms): 3,050 s on 16 vCPUs (AMD EPYC).", "r²SCAN+rVV10 relaxation, perturbation theory and Allen–Feldman sums in our DFT code (102 atoms): 2,968 s on 16 vCPUs (AMD EPYC)."]}